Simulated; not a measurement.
{"step": "CH3C(CH2)CH3* → CH3C(CH2)CH2* + H*", "face": "Ru(0001)", "about": "Part of a network of reactions for the thermal atomic layer deposition of Ru on itself. The slab was cut from the crystal at rev-vdW-DF2's lattice (a = 2.711, c = 4.276 Å), and is 6.4 Å thick, with its lowest 50% of atoms held. In rev-vdW-DF2's tests of this slab with Cl, CO and an adatom, a finer k-mesh than the energies' moved an energy of adsorption by up to 0.01 eV (0.5%), a wider cell (where the site was the same) by 0.01 eV (0.6%), and more held layers by 0.07 eV (3.3%), where the percentages are of those energies' mean size.", "method": "Plane-wave PAW DFT in our DFT code. rev-vdW-DF2 made the structures and vibrations, from starts that learned potentials proposed, and r²SCAN+rVV10, optB88-vdW and RPBE are single points on those structures. optB88-vdW is close kin to rev-vdW-DF2, so their agreement shows little, and RPBE has no dispersion, so it binds large fragments too weakly. A star marks what is adsorbed. Each fragment is alone in its cell on a clean face, where a film that grows is crowded and rough. Energies are electronic, with no zero-point energy unless they say so. The slab is Ru64, with its lowest 32 atoms held, in a cell of 1.02 nm² by 25 Å, with a dipole correction. Its k-mesh is 2×2 shifted for structures and 3×3 shifted for energies, which are extrapolated from a Gaussian smearing of 0.2 eV. Each energy had a search for lower electronic states. rev-vdW-DF2's also tested for a magnet, and the other methods have spin only where it found one. Wavenumbers are with the slab held still, so by the reduced mass the stretch of a bond to one of its atoms is too low, by up to about half where that atom is much the lighter. Reactants and products are each at their lowest found, and apart, from runs that aren't among those timed here. Free molecules and solids were relaxed in rev-vdW-DF2 too, in cells and meshes of their own, and each method has one cutoff for them and the slab. Atoms count as bonded within 1.22 times the sum of their covalent radii plus 0.1 Å, and hollows of different stacking aren't told apart.", "search": "The learned potential PET-MAD began 18 scans and 40 guesses with the bonds half made, and refined the lowest, which it also tried at 24 other places. DFT tried 3 of the lowest paths, and a lower one may exist. Moves between sites and conformers are taken to be faster than the step. One calculator jumped between all these structures, which is the likely cause of any warning on its trajectory's energy.", "known_errors": ["Against 15 barriers of small molecules on Ru, Rh, Ir and NiAl, derived from measurements (three are those of functionals that match molecular beams, one of them RPBE), the mean absolute error was 0.41 eV (46% of the mean size) in rev-vdW-DF2, 0.50 (55%) in r²SCAN+rVV10, 0.35 (39%) in optB88-vdW and 0.16 (18%) in RPBE. On average rev-vdW-DF2 put the 7 from the gas 0.56 eV (77%) too low, the 5 splittings on the surface 0.29 eV (31%) too low and the 3 recombinations 0.28 eV (22%) too high. In rev-vdW-DF2, 29 differences between them of over 0.2 eV (0.87 on average) were 58% off, and 86% had the right sign. So rev-vdW-DF2 missed our pass mark (0.2 eV and 25%, with differences under 50% off and 85% right in sign). RPBE met it. Trends between faces are barely tested. No measured case had a halogen, a precursor or a large ligand, or was on Mo or a silicide.", "A random 162 steps were searched again on PET-MAD alone, about three times as hard and from another seed. In rev-vdW-DF2 its top was over 0.1 eV lower (about 14% of a typical barrier) in 24, and that much higher in 11. Only 10 of the lower ones were converged saddles that lead to the products, and those were at most 0.5 eV lower.", "As a test of the program alone, VASP made r²SCAN+rVV10 single points on the same structures for 1099 steps of smaller fragments without spin. Its barriers differed from our DFT code's by a mean 0.004 eV (0.6% of their mean size), and by at most 0.03."], "outcome": "The top is a saddle that was converged on DFT's forces, with a negative curvature along its mode. DFT relaxations from its two sides gave the structures before and after it. Those could stop at 0.05 eV/Å, so either may be a shelf and no true minimum.", "top_above_the_reactants_eV": {"rev-vdW-DF2": 0.54, "r²SCAN+rVV10": 0.57, "optB88-vdW": 0.62, "RPBE": 0.64, "range": "0.10 eV, 17% of their mean size (0.08 eV without RPBE)"}, "top_above_the_free_molecule_eV": {"rev-vdW-DF2": -0.94, "r²SCAN+rVV10": -1.23, "optB88-vdW": -0.73, "RPBE": 0.5, "range": "1.73 eV, 204% of their mean size (0.50 eV without RPBE)", "signs": "differ, but only by RPBE's"}, "reaction_energy_eV": {"rev-vdW-DF2": -0.48, "r²SCAN+rVV10": -0.55, "optB88-vdW": -0.34, "RPBE": -0.26, "range": "0.29 eV, 71% of their mean size (0.21 eV without RPBE)", "signs": "agree"}, "rates": {"about": "By transition-state theory, at kT/h over the highest in free energy of the top and the two sides, with no tunnelling, diffusion or count of equivalent paths. Where two fragments meet, a constant is per site, and is to be multiplied by both coverages. The adsorbate's atoms vibrate harmonically on a rigid slab, with imaginary modes and those under 50 cm⁻¹ raised to that, which understates the entropy of what is loosely bound.", "°C": [200, 300, 400], "forward": {"rev-vdW-DF2_zero_point_change_to_the_top_eV": -0.14, "rev-vdW-DF2_prefactor_over_the_top_at_300_°C_per_s": "6.6e+12", "log10_rate_constant_per_s": {"rev-vdW-DF2": [8.5, 9.3, 9.9], "r²SCAN+rVV10": [8.1, 9.0, 9.7], "optB88-vdW": [7.6, 8.6, 9.3], "RPBE": [7.4, 8.4, 9.1], "range": [1.1, 0.9, 0.8], "range_without_RPBE": [0.9, 0.7, 0.6]}}, "backward": {"rev-vdW-DF2_zero_point_change_to_the_top_eV": 0.01, "rev-vdW-DF2_prefactor_over_the_top_at_300_°C_per_s": "1.5e+13", "log10_rate_constant_per_s": {"rev-vdW-DF2": [2.2, 4.1, 5.5], "r²SCAN+rVV10": [1.1, 3.2, 4.8], "optB88-vdW": [2.7, 4.6, 5.9], "RPBE": [3.4, 5.2, 6.4], "range": [2.3, 2.0, 1.6], "range_without_RPBE": [1.6, 1.4, 1.1]}}, "from_the_gas": {"about": "Of an ideal gas that is trapped at every collision, and then either leaves or takes this step, on 15 sites a nm².", "collisions_per_site_and_s_at_10_Pa": [11000.0, 9800.0, 9000.0], "log10_chance_per_collision": {"rev-vdW-DF2": [0.0, 0.0, 0.0], "r²SCAN+rVV10": [0.0, 0.0, 0.0], "optB88-vdW": [0.0, 0.0, 0.0], "RPBE": [-8.5, -7.8, -7.2], "range": [8.5, 7.8, 7.2], "range_without_RPBE": [0.0, 0.0, 0.0]}}}, "in_rev-vdW-DF2": {"apart": {"CH3C(CH2)CH3*": "C to 3 Ru; H to 1 Ru (×2); C to 1 Ru", "CH3C(CH2)CH2*": "C to 3 Ru (×2); C to 1 Ru", "H*": "H to 3 Ru"}, "along_the_path": {"before": {"eV_against_the_top_on_the_structures_mesh": -0.56, "parting_C5–H8_Å": 1.11, "bonded": "C to 3 Ru; H to 1 Ru (×2); C to 1 Ru"}, "top": {"eV_against_the_top_on_the_structures_mesh": 0.0, "parting_C5–H8_Å": 1.52, "bonded": "C to 2 Ru; H to 1 Ru (×2); C to 1 Ru (×2)"}, "after": {"eV_against_the_top_on_the_structures_mesh": -0.78, "parting_C5–H8_Å": 3.09, "bonded": "C to 2 Ru (×2); H to 1 Ru (×2); C to 1 Ru; H to 3 Ru"}}, "at_the_top": {"bonds_to_the_slab_Å": {"C1–Ru(s)": [2.2, 2.3], "H3–Ru(s)": [1.92], "C4–Ru(s)": [2.21], "C5–Ru(s)": [2.31], "H8–Ru(s)": [1.71]}, "own_bonds_Å": {"C1–H3": 1.16, "C1–C4": 1.46, "C4–C5": 1.49, "C4–C9": 1.51}, "bader_charge_e": -0.35, "bader_charges_e": {"C1": -0.28, "C4": -0.06, "C5": -0.15, "C9": 0.03}, "work_function_eV": {"clean": 5.3, "with_it": 4.43}, "d_band_centre_of_the_bonded_atoms_when_clean_eV": -1.46, "largest_move_of_a_slab_atom_Å": 0.1, "wavenumbers_cm-1": "956i 80 109 158 201 234 273 313 370 417 456 543 688 715 778 942 962 998 1018 1094 1116 1204 1249 1349 1360 1393 1420 1428 1696 2298 2885 2893 2946 2972 3000 3010", "structure_Å": "C1 0.00 0.00 1.78; H2 0.10 0.99 2.26; H3 -1.11 -0.34 1.90; C4 0.94 -1.03 2.20; C5 0.40 -2.42 2.30; H6 0.97 -3.03 3.01; H7 -0.67 -2.49 2.55; H8 0.88 -3.53 1.38; C9 2.05 -0.67 3.16; H10 2.90 -1.37 3.06; H11 1.69 -0.74 4.20; H12 2.43 0.35 2.98; Ru(s) 1.34 -0.50 0.10; Ru(s) -1.40 -0.48 0.01; Ru(s) 0.01 -2.85 0.06"}}, "notes": ["No barrier was sought between the gas and its adsorbed state."], "run_times": ["a search for a fragment's poses with the learned potential PET-MAD (76 atoms): 147 s on 16 vCPUs (AMD EPYC).", "a search for a step's saddles with the learned potential PET-MAD (76 atoms): 343 s on 16 vCPUs (AMD EPYC).", "rev-vdW-DF2 search for a saddle and its ends in our DFT code, with the learned potential PET-MAD choosing the steps (76 atoms): 791 s on 16 vCPUs (AMD EPYC).", "rev-vdW-DF2 relaxation of a slab in our DFT code (64 atoms): 29 s on 16 vCPUs (AMD EPYC).", "rev-vdW-DF2 single point on a slab in our DFT code, with a search for lower electronic states, 3 runs (64 to 76 atoms): 18 to 319 s each on 16 vCPUs (AMD EPYC).", "r²SCAN+rVV10 single point on a slab in our DFT code, with a search for lower electronic states, 2 runs (64 to 76 atoms): 115 to 128 s each on 16 vCPUs (AMD EPYC).", "optB88-vdW single point on a slab in our DFT code, with a search for lower electronic states, 2 runs (64 to 76 atoms): 35 to 51 s each on 16 vCPUs (AMD EPYC).", "RPBE single point on a slab in our DFT code, with a search for lower electronic states, 2 runs (64 to 76 atoms): 31 to 36 s each on 16 vCPUs (AMD EPYC).", "rev-vdW-DF2 force constants of an adsorbate by finite differences in our DFT code, 2 runs (76 atoms): 408 to 452 s each on 16 vCPUs (AMD EPYC)."]}